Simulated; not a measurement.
{"formula": "CrN", "space_group": "Fm-3m", "property": "the elastic constants, and the bulk, shear and Young's moduli", "method": {"name": "small strains, starting from the crystal as relaxed in r²SCAN+D3", "program": "our DFT code", "run_in": "r²SCAN+D3", "as_run": ["Our DFT code strained the relaxed crystal, in r²SCAN+D3."], "in_general": "The cell is strained slightly along each independent direction, its atoms are relaxed, and the elastic constants are read from the stresses, in the ground state's own method and magnetic order. The moduli are Hill's means for a dense polycrystal at 0 K. They say how a perfect crystal gives at first, and nothing of when it yields or breaks. Our DFT code, VASP or ABINIT gives the forces and stresses, and our own scripts fit the constants to them. Outside our DFT code they also relax the atoms, and they correct VASP's stress for its cutoff."}, "notes": ["Our DFT code strained the relaxed crystal, in r²SCAN+D3."], "structure": {"cell": {"a": 4.127}, "sites": [["Cr", "4a", 0, 0, 0], ["N", "4b", 0.5, 0.5, 0.5]], "relaxed_in": "r²SCAN+D3", "starting_structure": "a measured one from the Crystallography Open Database"}, "values": {"bulk_modulus_in_GPa": 274, "shear_modulus_in_GPa": 198, "Young's_modulus_in_GPa": 478}, "notes_on_the_results": {"notes": ["Elastic constants in GPa (atoms relaxed under strains of about 1%, averaged over magnetic domains): C₁₁ = 630, C₁₂ = 95.9, C₄₄ = 161.", "A polycrystal, by Hill's mean: bulk modulus 274 GPa, shear modulus 198 GPa, Young's modulus 478 GPa, Poisson's ratio 0.21."]}, "run_times": {"this_calculation": ["Our DFT code, r²SCAN+D3 relaxation in a fixed cell for the elastic constants, 7 runs (8 atoms, 4,692 k-points, spin-polarised): from 70 s (1 step) to 11 min (4 steps) on 16 vCPUs (Intel Xeon), summing to 29 min."]}}